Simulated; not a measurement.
{"formula": "K3Cr11S18", "space_group": "C2/m", "property": "phonon spectrum", "method": {"name": "harmonic phonons by finite displacements in r²SCAN", "program": "The DFT code for the forces and phonopy 4.13 for the interpolation, with our own scripts for the force constants and sums", "known_error": "In our tests of r²SCAN on magnetic insulators, mostly with a U, the highest optical frequency at Γ, without any longitudinal shift, was typically 1% from the measured one and at worst 35% (17 crystals), and the entropy, which lacks the spins' part, up to 22% too low (4)."}, "notes": ["The force constants are from frozen waves at 6 distinct wavevectors, on a superlattice that is at least 7 Å across.", "The LO–TO splitting is from Born charges and ε∞ found by perturbation theory with PBEsol+U, on the crystal as relaxed in PBEsol+U, with a U of 2.8 eV on Cr, so the longitudinal modes and the highest frequency are less sure than the rest.", "The optical frequencies at Γ are without the shift of the longitudinal modes.", "On a superlattice under 10 Å across the displacements may be off by 5% or more, since it has few of the long waves on which they rest.", "The sums over the modes are given whether or not the crystal survives to each temperature, and leave out anharmonicity, thermal expansion and the spins' part.", "An instability between the calculated wavevectors could be missed, as could a weak one to a uniform strain.", "The Debye temperature is that of a Debye spectrum with the same mean frequency, and can lie far from the usual one, which rests on the sound waves.", "The dispersion's lines are in the reciprocal axes of the conventional cell, and run from Γ up to the wave that doubles the primitive cell. A point with * is interpolated, which is least sure for the lowest branches, and can make a real mode imaginary. At ζ = 0 the longitudinal modes have their shift for that direction. On a superlattice under 10 Å across, a low mode with * can be off by half or more, as one was in our test of HfVGe. Only the lowest and the highest modes are listed, and … stands for the rest.", "Wavevectors q are in the reciprocal axes of the conventional cell.", "The remaining notes are on the crystal's structure and ground state.", "r²SCAN can choose the wrong magnetic order, or give one to a crystal that really has none."], "caution": "The crystal's structure or ground state is in some doubt; see the notes after the results.", "values": {"has_imaginary_modes": false, "highest_frequency_cm-1": 399, "optical_frequencies_at_gamma_cm-1": [43, 52, 66, 66, 71, 76, 80, 88, 88, 88, 98, 99, 100, 107, 107, 107, 108, 113, 116, 125, 127, 132, 147, 150, 152, 155, 155, 155, 160, 162, 163, 164, 190, 192, 206, 211, 212, 223, 234, 242, 250, 254, 254, 256, 259, 259, 261, 261, 265, 267, 278, 280, 280, 283, 284, 285, 287, 288, 296, 297, 299, 301, 303, 305, 305, 306, 306, 306, 312, 314, 320, 322, 324, 327, 328, 330, 338, 339, 340, 341, 345, 349, 352, 352, 353, 353, 356, 363, 368, 375, 377, 388, 389], "highest_longitudinal_frequency_at_gamma_cm-1": 395, "frequencies_at_zone_boundary_cm-1": {"q = (0, 0, 1/2)": [28, 30, 30, 32, 49, 53, 68, 69, 75, 78, 82, 88, 92, 93, 100, 105, 107, 107, 111, 111, 115, 119, 124, 134, 138, 138, 143, 147, 155, 157, 159, 160, 163, 164, 169, 188, 193, 207, 207, 217, 221, 230, 246, 250, 253, 254, 254, 259, 260, 261, 261, 263, 270, 280, 280, 280, 283, 284, 285, 287, 288, 297, 297, 299, 301, 303, 305, 305, 306, 306, 307, 312, 314, 320, 322, 326, 327, 329, 336, 337, 340, 342, 344, 346, 348, 349, 353, 353, 356, 359, 367, 371, 377, 379, 388, 389], "q = (1, 0, 1/2)": [36, 44, 53, 58, 63, 63, 71, 75, 75, 79, 82, 89, 89, 90, 90, 96, 103, 108, 108, 111, 122, 123, 124, 127, 138, 139, 140, 151, 154, 155, 156, 160, 161, 162, 162, 179, 186, 196, 210, 216, 228, 236, 239, 246, 250, 254, 257, 259, 259, 261, 261, 274, 274, 279, 279, 281, 286, 286, 286, 288, 288, 297, 298, 299, 302, 304, 305, 305, 306, 306, 308, 313, 314, 320, 322, 325, 326, 328, 336, 336, 337, 340, 340, 349, 351, 352, 353, 353, 355, 359, 360, 363, 379, 384, 398, 399], "q = (1/2, 1/2, 0)": [43, 65, 89, 90, 98, 100, 134, 137, 138, 140, 140, 145, 146, 153, 157, 160, 160, 162, 162, 165, 166, 166, 171, 173, 175, 177, 179, 183, 186, 186, 188, 201, 207, 208, 215, 224, 226, 228, 232, 232, 233, 234, 235, 235, 243, 246, 247, 249, 257, 261, 266, 271, 272, 280, 282, 284, 288, 288, 294, 295, 297, 298, 299, 300, 302, 304, 305, 306, 307, 308, 309, 310, 312, 314, 315, 317, 318, 320, 320, 322, 324, 328, 328, 330, 332, 335, 336, 339, 340, 342, 344, 347, 351, 354, 370, 370], "q = (1/2, 1/2, 1/2)": [43, 65, 89, 90, 98, 100, 134, 137, 138, 140, 140, 145, 146, 154, 157, 158, 161, 161, 164, 164, 166, 168, 171, 172, 176, 176, 181, 182, 185, 186, 187, 200, 207, 210, 214, 223, 226, 228, 230, 232, 233, 233, 236, 237, 244, 246, 247, 248, 257, 261, 267, 271, 271, 281, 281, 283, 288, 289, 294, 295, 297, 298, 298, 300, 302, 302, 305, 307, 308, 308, 309, 311, 314, 314, 314, 317, 319, 320, 320, 322, 323, 328, 329, 330, 331, 332, 337, 338, 340, 343, 345, 345, 352, 354, 370, 370], "q = (1, 0, 0)": [46, 47, 52, 56, 63, 63, 67, 69, 76, 77, 79, 87, 87, 91, 93, 93, 99, 108, 108, 119, 123, 123, 127, 137, 142, 142, 144, 147, 147, 148, 152, 156, 161, 161, 164, 179, 186, 200, 210, 215, 226, 240, 243, 244, 248, 250, 254, 259, 261, 261, 264, 273, 276, 279, 279, 280, 284, 285, 286, 286, 288, 297, 297, 299, 301, 304, 305, 306, 306, 307, 313, 314, 314, 319, 320, 326, 327, 328, 331, 335, 338, 339, 342, 346, 350, 353, 353, 355, 357, 359, 361, 361, 380, 382, 398, 398]}, "dispersion_cm-1": {"(ζ, 0, 0)": {"ζ = 0": [0, 0, 0, 43, 52, 66, 66, 71, 76, 81, 88, 88, 91, 98, 99, 100, 107, 107, "…", 370, 375, 378, 388, 395], "ζ = 1/2*": [24, 28, 44, 56, 59, 66, 67, 71, 72, 75, 82, 87, 87, 91, 97, "…", 367, 377, 380, 393, 397], "ζ = 1": [46, 47, 52, 56, 63, 63, 67, 69, 76, 77, 79, 87, 87, 91, 93, "…", 361, 380, 382, 398, 398]}, "(0, ζ, 0)": {"ζ = 0": [0, 0, 0, 43, 52, 66, 66, 71, 77, 80, 88, 88, 89, 99, 99, 100, 107, 107, "…", 368, 375, 377, 388, 389], "ζ = 1/2*": [43, 65, 90, 90, 98, 100, 135, 137, 138, 140, 141, 145, 146, 155, 155, 160, "…", 347, 352, 354, 370, 370], "ζ = 1": [46, 47, 52, 56, 63, 63, 67, 69, 76, 77, 79, 87, 87, 91, 93, "…", 361, 380, 382, 398, 398]}, "(0, 0, ζ)": {"ζ = 0": [0, 0, 0, 43, 52, 66, 66, 75, 76, 81, 88, 88, 89, 98, 99, 100, 107, "…", 369, 375, 378, 388, 389], "ζ = 1/4*": [15, 16, 26, 39, 45, 67, 68, 72, 76, 79, 80, 88, 90, 97, 99, "…", 370, 376, 378, 388, 389], "ζ = 1/2": [28, 29, 30, 32, 49, 53, 68, 69, 75, 78, 82, 88, 92, 93, 100, "…", 371, 377, 379, 388, 389]}}, "density_of_states": {"bin_width_cm-1": 20, "percent_of_modes": [0, 0, 1, 3, 5, 4, 5, 7, 6, 4, 4, 6, 5, 6, 9, 12, 11, 7, 3, 1]}, "mean_frequency_cm-1": 237, "mean_frequency_by_element_cm-1": {"K": 99, "Cr": 230, "S": 265}, "debye_temperature_of_the_mean_frequency_K": 456, "widest_gap_cm-1": 0, "zero_point_energy_meV_per_atom": 44.2, "vibrational_free_energy_meV_per_atom": {"50 K": 44, "100 K": 42, "200 K": 30, "298 K": 8, "600 K": -100, "1000 K": -302}, "vibrational_entropy_J_per_K_mol_atoms": {"50 K": 1.6, "100 K": 6.4, "200 K": 17.1, "298 K": 25.5, "600 K": 41.8, "1000 K": 54.3}, "isochoric_heat_capacity_J_per_K_mol_atoms": {"50 K": 3.7, "100 K": 11.0, "200 K": 19.3, "298 K": 22.1, "600 K": 24.2, "1000 K": 24.7}, "isochoric_specific_heat_at_298_K_J_per_g_K": 0.559, "mean_on_site_force_constant_N_per_m": {"K": 25, "Cr": 185, "S": 144}, "rms_displacement_along_one_axis_at_298_K_Å": {"K": 0.159, "Cr": 0.075, "S": 0.08}, "rms_displacement_along_one_axis_at_0_K_Å": {"K": 0.069, "Cr": 0.042, "S": 0.048}, "rms_displacement_by_axis_at_298_K_Å": {"K": {"a": 0.158, "b": 0.13, "c": 0.187}, "Cr": {"a": 0.075, "b": 0.071, "c": 0.079}, "S": {"a": 0.08, "b": 0.076, "c": 0.083}}}, "structure": {"cell": {"a": 21.28, "b": 3.508, "c": 16.439, "beta": 99.82}, "sites": [["K", "2a", 0, 0, 0], ["K", "4i", 0.3046, 0, 0.4074], ["Cr", "2d", 0, 0.5, 0.5], ["Cr", "4i", 0.0308, 0, 0.7527], ["Cr", "4i", 0.0899, 0, 0.3663], ["Cr", "4i", 0.2079, 0, 0.0713], ["Cr", "4i", 0.3328, 0, 0.1792], ["Cr", "4i", 0.3488, 0, 0.7761], ["S", "4i", 0.076, 0, 0.2178], ["S", "4i", 0.0787, 0, 0.5075], ["S", "4i", 0.1357, 0, 0.7266], ["S", "4i", 0.2064, 0, 0.9241], ["S", "4i", 0.2267, 0, 0.2183], ["S", "4i", 0.3327, 0, 0.6239], ["S", "4i", 0.3657, 0, 0.9259], ["S", "4i", 0.4379, 0, 0.1512], ["S", "4i", 0.4955, 0, 0.6469]], "relaxed_in": "r²SCAN", "starting_structure": "a calculated one from the Materials Project"}, "ground_state": {"method": "r²SCAN", "program": "dft", "energy_above_hull_meV_per_atom": 0, "magnetic_order": "antiferromagnetic"}, "notes_on_the_results": {"notes": ["The zone's boundary is listed only where a wave doubles the cell. The softest mode there has 45% of its kinetic energy on S, 45% on Cr and 10% on K, and moves the atoms mostly along a.", "The spectrum has no gap wider than 6 cm⁻¹.", "The forces are those of its calculated antiferromagnetic order at 0 K.", "The remaining notes are on the crystal's structure and ground state.", "Without a U, the gap in r²SCAN of a compound with moments on an open d shell can be several times too narrow."]}, "run_times": {"this_property": ["r²SCAN single point, 267 runs (spin-polarised): from 60 s (64 atoms, 28 k-points) to 15 min (128 atoms, 14 k-points) on 16 vCPUs, summing to 26 h.", "PBEsol+U single point, 2 runs (64 atoms, spin-polarised): 15 s (10 k-points) and 78 s (42 k-points) on 16 vCPUs (Intel Xeon).", "PBEsol+U relaxation (64 atoms, 10 k-points, spin-polarised, 5 steps): 63 s on 16 vCPUs (Intel Xeon).", "PBEsol+U single point with band energies, 3 runs (64 atoms, 42 k-points, spin-polarised): from 2.4 min (bands at 62 k-points) to 4.0 min (bands at 49 k-points) on 16 vCPUs, summing to 9.7 min.", "PBEsol+U DFPT permittivity and Born charges with their ground state (64 atoms, 28 k-points, further k-points of its own for the field's response, spin-polarised): 31 min on 16 vCPUs (Intel Xeon).", "phonopy, phonon spectrum and thermal properties from given force constants (32 atoms): 12 s on 4 vCPUs (AMD EPYC).", "phonopy, phonon density of states from given force constants (32 atoms): 6 s on 4 vCPUs (AMD EPYC).", "phonopy, phonon dispersion from given force constants (32 atoms): 2 s on 4 vCPUs (AMD EPYC).", "Together these used 423 vCPU-hours."]}}